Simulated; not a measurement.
{"formula": "Hg3SnTe2F6", "space_group": "C2/m", "property": "electric field gradients and quadrupole couplings", "method": {"name": "r²SCAN+rVV10", "program": "dft", "known_error": "These runs use's own PAW data, which differ from the ground state's."}, "notes": ["The gradients are for atoms at rest. Vzz is the tensor's principal value of largest size. A coupling is the size of eQVzz/h, for the isotope's tabulated quadrupole moment Q (Stone, IAEA, INDC(NDS)-0833, 2021). A site's number counts its element's sites in the structure's order.", "Spin–orbit coupling is left out, which can move the gradients at and beside Hg, Sn and Te. In our tests it moved some heavy elements' by next to nothing, and Bi's in Bi₂Se₃ by over half.", "The remaining notes are on the crystal's structure and ground state.", "The gap of a halide in r²SCAN+rVV10 is typically 25 to 35% too narrow, by our tests."], "structure": {"cell": {"a": 13.652, "b": 7.253, "c": 4.962, "beta": 100.2}, "sites": [["Hg", "2a", 0, 0, 0], ["Hg", "4f", 0.25, 0.25, 0.5], ["Sn", "2d", 0, 0.5, 0.5], ["Te", "4i", 0.198, 0, 0.1058], ["F", "4i", 0.3936, 0, 0.7229], ["F", "8j", 0.0739, 0.3011, 0.7232]], "relaxed_in": "r²SCAN+rVV10", "starting_structure": "a calculated one from the Alexandria database"}, "values": {"sites": {"Hg1": {"Vzz_1e21_V_per_m2": -60.8, "asymmetry": 0.14, "Vzz_axis": "towards a neighbouring Te", "isotope": "201Hg", "quadrupole_coupling_size_MHz": 569, "highest_NQR_line_MHz": 286}, "Hg2": {"Vzz_1e21_V_per_m2": -57.0, "asymmetry": 0.21, "Vzz_axis": "towards a neighbouring Te", "isotope": "201Hg", "quadrupole_coupling_size_MHz": 533, "highest_NQR_line_MHz": 269}, "Sn": {"Vzz_1e21_V_per_m2": 4.11, "asymmetry": 0.04}, "Te": {"Vzz_1e21_V_per_m2": -17.8, "asymmetry": 0.68}, "F1": {"Vzz_1e21_V_per_m2": 10.3, "asymmetry": 0.05}, "F2": {"Vzz_1e21_V_per_m2": 10.6, "asymmetry": 0.23}}}, "ground_state": {"method": "r²SCAN+rVV10", "program": "dft", "energy_above_hull_meV_per_atom": 0, "magnetic_order": "none"}, "notes_on_the_results": {"notes": ["We haven't compared a gradient at Hg1 and Hg2 with measurement, so the known error doesn't cover it."]}, "run_times": {"this_property": ["r²SCAN+rVV10 single point with electric field gradients (12 atoms, 175 k-points): 25 s on 4 vCPUs (Intel Xeon)."]}}